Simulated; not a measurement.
{"formula": "C8H4Cl2S8", "space_group": "C2/m", "property": "relaxed structure and formation energy", "method": {"name": "r²SCAN+rVV10", "program": "dft", "known_error": "On molecular and organic crystals with hydrogen in our tests, none with a Hubbard U, it put 14 formation energies 0.1 eV per atom below their measured enthalpies, and made volumes 5% too small, on average. Its competing phases and elements may have used any of our builds. Put on one zero, their energies agreed within 0.13 meV per atom in nine of ten, but about one magnetic run in fifty ended in another state."}, "notes": ["The hull is built from a list of measured and predicted phases of these elements, in the same method. Most of those were relaxed by a learned potential and then loosely by DFT, which in a few left the potential's cell as it was.", "The states at the Fermi level are averaged over about 0.1 eV.", "The cohesive energy is relative to free atoms, and not to free molecules.", "An organic compound can lie far above the hull and still keep, since its bonds change only over high barriers.", "The groups are judged by their atoms' distances, and leave out bonds to metals.", "A label such as C1 counts that element's sites, in the structure's order.", "The formation energy is relative to graphite, H₂ molecules, orthorhombic S₈ and Cl₂ molecules.", "Our list of phases has no other structure of this formula, so none was compared."], "caution": "Some of these results are doubtful; see the notes after them.", "values": {"formation_energy_eV_per_atom": 0.113, "energy_above_hull_meV_per_atom": 257, "cohesive_energy_eV_per_atom": 4.35, "band_gap_eV": 0.0, "states_at_fermi_level_per_eV_per_atom": 0.07, "unenhanced_sommerfeld_coefficient_mJ_per_K2_per_mol_of_atoms": 0.18, "density_g_per_cm3": 2.1, "volume_Å3_per_atom": 15.36, "magnetic_order": "none", "covalent_groups_of_non_metals_per_formula_unit": {"C8H4S8": 1}, "dimensions_of_bonding": 0, "is_polar": false, "nearest_neighbours_Å": {"C–H": 1.09, "C–C": 1.38, "C–S": 1.71, "H–Cl": 2.35, "S–Cl": 2.96}, "neighbours": {"C1, C2, C5 and C6": "1 C at 1.38 to 1.39 Å and 2 S at 1.71 to 1.73 Å", "C3 and C4": "2 H at 1.09 to 1.10 Å (108° apart) and 2 S at 1.82 Å (S–C–S 111 to 113°)", "H1, H2, H3 and H4": "1 C at 1.09 to 1.10 Å", "S1, S2, S3 and S4": "2 C at 1.71 to 1.82 Å (92 to 95° apart)", "Cl1": "2 S at 2.96 Å (122° apart)", "Cl2": "1 H at 2.35 Å"}, "lowest_mixture_of_other_formulas": [{"formula": "S", "share_of_atoms": 0.364}, {"formula": "C", "share_of_atoms": 0.341}, {"formula": "HCl", "space_group": "Cmc2_1", "share_of_atoms": 0.182, "formation_energy_eV_per_atom": -0.632, "structure_is_from": "the Materials Project"}, {"formula": "CH4", "space_group": "I-43m", "share_of_atoms": 0.114, "formation_energy_eV_per_atom": -0.258, "structure_is_from": "the Materials Project"}], "energy_above_that_mixture_meV_per_atom": 257}, "measured": ["Measured at an unlisted temperature: a = 15.405 Å, b = 8.886 Å, c = 11.105 Å and β = 100.75° (Acta Crystallographica E, 2005; COD 2204927). The relaxed volume is 9.5% smaller. In the measured cell, the relaxed fractional coordinates put the farthest atom 0.79 Å from its measured place.", "Measured: volume 16.97 Å³/atom (293 K, diffraction)."], "structure": {"cell": {"a": 14.411, "b": 8.146, "c": 11.862, "beta": 103.87}, "sites": [["C", "4i", 0.0248, 0, 0.3065], ["C", "4i", 0.0846, 0, 0.4178], ["C", "4i", 0.1846, 0, 0.09], ["C", "4i", 0.3319, 0, 0.778], ["C", "8j", 0.076, 0.0852, 0.8898], ["C", "8j", 0.1945, 0.0849, 0.6072], ["H", "4i", 0.1659, 0, 0.1739], ["H", "4i", 0.263, 0, 0.1059], ["H", "4i", 0.3539, 0, 0.8728], ["H", "4i", 0.396, 0, 0.7442], ["S", "8j", 0.0133, 0.1813, 0.7661], ["S", "8j", 0.1381, 0.1862, 1.0116], ["S", "8j", 0.1235, 0.1813, 0.4894], ["S", "8j", 0.2373, 0.3159, 0.2721], ["Cl", "4i", 0.3265, 0, 0.3909], ["Cl", "4i", 0.427, 0, 0.1127]], "relaxed_in": "r²SCAN+rVV10", "before_relaxation": {"source": "a measured one from the Crystallography Open Database", "space_group": "C2/m", "cell": {"a": 15.405, "b": 8.886, "c": 11.105, "beta": 100.75}, "sites": [["C", "4i", 0.0347, 0, 0.3308], ["C", "4i", 0.0958, 0, 0.4437], ["C", "4i", 0.1826, 0, 0.0488], ["C", "4i", 0.3403, 0, 0.7908], ["C", "8j", 0.0693, 0.0773, 0.863], ["C", "8j", 0.2074, 0.0772, 0.6299], ["H", "4i", 0.1848, 0, 0.1366], ["H", "4i", 0.2431, 0, 0.0355], ["H", "4i", 0.3586, 0, 0.8793], ["H", "4i", 0.3934, 0, 0.7556], ["S", "8j", 0.0046, 0.1662, 0.7397], ["S", "8j", 0.1318, 0.1691, 0.9882], ["S", "8j", 0.1351, 0.1667, 0.5139], ["S", "8j", 0.2197, 0.3314, 0.254], ["Cl", "4i", 0.3203, 0, 0.3636], ["Cl", "4i", 0.4281, 0, 0.148]]}}, "notes_on_the_results": {"notes": ["DFT reaches this structure both by itself and after a learned potential has taken the relaxation's first steps. No distortion of lower symmetry was looked for, except any that an order of spins or orbitals brings, so the crystal may be unstable against one.", "The crystal's relaxation moved far from the starting structure.", "Its volume ends 9% smaller and its cell's b ends 8% shorter than in the measured structure from which it began. The calculation leaves out thermal and zero-point expansion.", "The strongest bonds, judged by their lengths, form separate C₈H₄S₈ groups and single Cl atoms, and the shortest contact between those is H–Cl at 2.35 Å. Between atoms other than H it is S–Cl at 2.96 Å.", "No moments survive from a start with parallel spins.", "Its Fermi level lies about 0.9 eV below a gap of about 1.2 eV, with 4 holes between them for every 44 atoms."]}, "run_times": {"relaxation_and_ground_state": ["The learned potential PET-MAD, first guess at the structure, which DFT may not use (44 atoms): 39 s on 4 vCPUs (AMD EPYC).", "r²SCAN+rVV10 single point, 4 runs (44 atoms): from 14 s (64 k-points, light settings) to 27 s (64 k-points, spin-polarised, light settings) on 16 vCPUs (Intel Xeon), summing to 90 s.", "r²SCAN+rVV10 relaxation, 6 runs (44 atoms): from 14 s (30 k-points, 2 steps) to 2.4 min (30 k-points, 20 steps) on 16 vCPUs (Intel Xeon), summing to 8.4 min.", "r²SCAN+rVV10 single point with band energies (44 atoms, 75 k-points, bands at 113 k-points): 46 s on 16 vCPUs (Intel Xeon).", "Together these used 2.9 vCPU-hours."]}}